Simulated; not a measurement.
{"formula": "Rb2MoO2F4", "space_group": "Ama2", "property": "effective masses", "method": {"name": "r²SCAN without spin–orbit coupling or phonons, as the bare bands' conductivity masses, averaged over each edge's carriers at 300 K", "program": "The DFT code and BoltzTraP2 26.3.1"}, "notes": ["A carrier's mass is the harmonic mean over directions.", "The distance to the next band is the least at one k-point, among the states within 0.1 eV of the edge.", "A density-of-states mass gives the effective density of states at 300 K, and can lie under the conductivity mass where a band isn't parabolic.", "Values are capped at 50 mₑ. A heavier mass is only rough, and the interpolation's noise can make it far too light.", "Coordinates of k are in the reciprocal axes of the conventional cell.", "The remaining notes are on the crystal's structure and ground state.", "In a wide-gap oxide of Ti, V, Nb, Ta, Mo or W, the gap in r²SCAN is typically 0 to 15% below the measured edge of absorption, by our tests."], "caution": "Some of these results are doubtful; see the notes after them.", "structure": {"cell": {"a": 7.06, "b": 14.106, "c": 6.044}, "sites": [["Rb", "4b", 0.25, 0.0475, 0], ["Rb", "4b", 0.25, 0.2282, 0.4877], ["Mo", "4b", 0.25, 0.385, 0.0106], ["O", "8c", 0.0619, 0.3839, 0.1918], ["F", "4b", 0.25, 0.018, 0.458], ["F", "4b", 0.25, 0.2475, 0.974], ["F", "8c", 0.0694, 0.378, 0.7449]], "relaxed_in": "r²SCAN", "starting_structure": "a calculated one from the Materials Project"}, "values": {"electron_mass_mₑ": 18, "electron_masses_by_direction_mₑ": {"along a": 10, "along c": 18, "along b": "over 50"}, "electron_density_of_states_mass_mₑ": 14, "effective_density_of_conduction_states_at_300_K_per_cm3": 1.3e+21, "conduction_bottom_at": "near k = (0, 0, 0.56)", "distance_to_the_next_conduction_band_eV": 0.0, "hole_mass_mₑ": 12, "hole_masses_by_direction_mₑ": {"along c": 4.4, "along a": "over 50", "along b": "over 50"}, "hole_density_of_states_mass_mₑ": 15, "effective_density_of_valence_states_at_300_K_per_cm3": 1.5e+21, "valence_top_at": "zone-boundary point k = (0, 1, 0)", "distance_to_the_next_valence_band_eV": 0.0}, "ground_state": {"method": "r²SCAN", "program": "dft", "energy_above_hull_meV_per_atom": 0, "magnetic_order": "none"}, "notes_on_the_results": {"notes": ["The conduction band comes within 0.02 eV of its bottom at the zone-boundary point k = (0, 0.5, 0.5) too.", "Electrons, whose edge lies at a point near k = (0, 0, 0.56): 9.96 mₑ along a, 17.9 along c and 90 along b, with a harmonic mean of 17.9. Their band comes within 0.02 eV of that edge at the zone-boundary point k = (0, 0.5, 0.5). Their density-of-states mass, with all bands and valleys, is 13.8 mₑ. At the edge's own wavevector, the next band lies 0.20 eV higher. Among the states within 0.1 eV of the edge, that vertical distance falls to zero.", "Holes, whose edge lies at the zone-boundary point k = (0, 1, 0): 4.40 mₑ along c, 71 along a and 220 along b, with a harmonic mean of 12.2. Their density-of-states mass, with all bands and valleys, is 15.0 mₑ. At the edge's own wavevector, the next band lies 0.06 eV lower. Among the states within 0.1 eV of the edge, that vertical distance falls to zero."], "on_the_method": {"known_error": "We have no test on bands as narrow as its electrons' and holes', whose masses depend strongly on the functional, and whose real carriers often hop as small polarons."}}, "run_times": {"this_property": ["r²SCAN single point with band energies, 4 runs (18 atoms, 36 k-points): from 8 s (bands at 40 k-points) to 29 s (bands at 320 k-points) on 16 vCPUs, summing to 84 s.", "r²SCAN single point with band energies (18 atoms, 36 k-points, bands at 1 k-point): 15 s on 4 vCPUs (Intel Xeon).", "BoltzTraP2, band interpolation and Boltzmann transport (18 atoms, 6 bands, 206 irreducible k-points): 4 s on 4 vCPUs (AMD EPYC).", "Together these used 24 vCPU-minutes."]}}